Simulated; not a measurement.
{"material": "amorphous Y₁O₁.₂₉N₀.₁₄ on 4H-SiC", "family": "amorphous insulators on GaN and silicon carbide", "design": {"channel": "4H-SiC", "host": "Y", "guest": "Y", "share": 0.1, "nitrogen": 0.1}, "what": "one periodic stack of amorphous Y₁O₁.₂₉N₀.₁₄ and 4H-SiC(0001), with two interfaces", "formula": "Y38C120H24N6O60Si120", "method": "Quenched from the melt with the learned potential PET-MAD, and partly relaxed in r²SCAN with the channel's inner planes held. The barriers use this stack's line-up, HSE06 edges for the channel, and dielectric-dependent PBE0 edges for the vibrating glass. The channel is two mirrored halves, whose backs are capped with hydrogen and face each other across a gap.", "check_against_measurements": {"summary": "Barriers for holes were compared with 18 photoemission values from three groups, mostly of simple oxides on GaN. A change of insulator within one group's values was 0.63 eV off, against 1.03 eV for predicting no change, but among the metal oxides alone it was hardly better than predicting no change. Barriers for electrons failed the same check (1.6 eV off, no better than no change), and oxynitrides, the interface's own dipole and the other properties are unchecked.", "properties": {"barrier for holes": {"bar": "missed, with an error in a change of 0.63 eV, where 0.5 was allowed and predicting no change gives 1.03", "least_change_taken_as_resolved": "0.65 eV"}}, "failed": {"barrier for electrons": "an error in a change of 1.63 eV, against a bar of 0.50 and 1.60 for predicting no change"}}, "known_limit": "Against 12 measured cases on GaN and SiC, ten of this method's conduction edges were within about 0.8 eV, as often high as low. MgO's was about 3 eV too low, and that of an oxide of Al and Ti 1.5 eV too high. So a change in the barrier for electrons between insulators was no better than predicting none.", "caveats": ["By our own rule, a cell is partly crystallised if its cations' strongest Bragg peak is over half a perfect crystal's. Glassy ones have 0.15 to 0.4 of it, and some lie between.", "The hybrid's gaps of these glasses can miss those of real films by about 2 eV either way. Silica's is 9.9 eV against a measured 8.9 (Afanas'ev and Stesmans, 2000), and MgO's barriers on GaN are 2.3 eV for holes and 0.1 for electrons, against a measured 1.2 and 2.8 (Supardan and colleagues, 2019)."], "quench_ps": 13.8, "partly_crystallised": false, "strongest_bragg_peak_of_the_cations": 0.43, "barriers_ev": {"electrons": -0.872, "holes": 2.04}, "r2scan_gap_at_one_k_point_ev": 1.999, "largest_force_left_ev_angstrom": 0.035, "structure_from_learned_potential": {"lattice_angstrom": [[9.228, 5.328, 0.0], [-9.228, 5.328, 0.0], [0.0, 0.0, 45.54]], "sites_fractional": [["Si", 0.0033, 0.508, 0.6022], ["Si", 0.169, 0.8416, 0.6013], ["Si", 0.9978, 0.0018, 0.6005], ["Si", 0.1641, 0.3335, 0.6016], ["Si", 0.3315, 0.6656, 0.601], ["Si", 0.3382, 0.1731, 0.6013], ["Si", 0.498, 0.503, 0.6028], ["Si", 0.6647, 0.8371, 0.6018], ["Si", 0.4995, 0.0007, 0.6033], ["Si", 0.6693, 0.3373, 0.6026], ["Si", 0.8338, 0.6714, 0.6021], ["Si", 0.8344, 0.1674, 0.6034], ["C", 0.1679, 0.6723, 0.588], ["C", 0.337, 0.0054, 0.588], ["C", 0.1677, 0.1679, 0.5879], ["C", 0.3321, 0.4996, 0.5876], ["C", 0.4984, 0.8351, 0.5881], ["C", 0.504, 0.3393, 0.5885], ["C", 0.6658, 0.6695, 0.5889], ["C", 0.8318, 0.0023, 0.5878], ["C", 0.6672, 0.1683, 0.5895], ["C", 0.8342, 0.5039, 0.5886], ["C", 0.9996, 0.8357, 0.5875], ["C", 0.9981, 0.3365, 0.5887], ["Si", 0.1667, 0.6675, 0.5465], ["Si", 0.3342, 0.0009, 0.5466], ["Si", 0.167, 0.1668, 0.5465], ["Si", 0.3333, 0.4997, 0.5465], ["Si", 0.4997, 0.8339, 0.5466], ["Si", 0.5009, 0.3346, 0.5467], ["Si", 0.6663, 0.667, 0.5469], ["Si", 0.8328, 0.0005, 0.5465], ["Si", 0.6667, 0.1668, 0.5472], ["Si", 0.8333, 0.5004, 0.5468], ["Si", 0.9997, 0.8334, 0.5463], ["Si", 0.9993, 0.3338, 0.5469], ["C", 0.1667, 0.5, 0.5328], ["C", 0.3333, 0.8333, 0.5328], ["C", 0.1667, 1.0, 0.5328], ["C", 0.3333, 0.3333, 0.5328], ["C", 0.5, 0.6667, 0.5328], ["C", 0.5, 0.1667, 0.5328], ["C", 0.6667, 0.5, 0.5328], ["C", 0.8333, 0.8333, 0.5328], ["C", 0.6667, 1.0, 0.5328], ["C", 0.8333, 0.3333, 0.5328], ["C", 0.0, 0.6667, 0.5328], ["C", 0.0, 0.1667, 0.5328], ["Si", 0.1667, 0.5, 0.4912], ["Si", 0.3333, 0.8333, 0.4912], ["Si", 0.1667, 1.0, 0.4912], ["Si", 0.3333, 0.3333, 0.4912], ["Si", 0.5, 0.6667, 0.4912], ["Si", 0.5, 0.1667, 0.4912], ["Si", 0.6667, 0.5, 0.4912], ["Si", 0.8333, 0.8333, 0.4912], ["Si", 0.6667, 1.0, 0.4912], ["Si", 0.8333, 0.3333, 0.4912], ["Si", 0.0, 0.6667, 0.4912], ["Si", 0.0, 0.1667, 0.4912], ["C", 0.1667, 0.6667, 0.4773], ["C", 0.3333, 0.0, 0.4773], ["C", 0.1667, 0.1667, 0.4773], ["C", 0.3333, 0.5, 0.4773], ["C", 0.5, 0.8333, 0.4773], ["C", 0.5, 0.3333, 0.4773], ["C", 0.6667, 0.6667, 0.4773], ["C", 0.8333, 0.0, 0.4773], ["C", 0.6667, 0.1667, 0.4773], ["C", 0.8333, 0.5, 0.4773], ["C", 0.0, 0.8333, 0.4773], ["C", 0.0, 0.3333, 0.4773], ["Si", 0.1667, 0.6667, 0.4359], ["Si", 0.3333, 0.0, 0.4359], ["Si", 0.1667, 0.1667, 0.4359], ["Si", 0.3333, 0.5, 0.4359], ["Si", 0.5, 0.8333, 0.4359], ["Si", 0.5, 0.3333, 0.4359], ["Si", 0.6667, 0.6667, 0.4359], ["Si", 0.8333, 0.0, 0.4359], ["Si", 0.6667, 0.1667, 0.4359], ["Si", 0.8333, 0.5, 0.4359], ["Si", 0.0, 0.8333, 0.4359], ["Si", 0.0, 0.3333, 0.4359], ["C", 1.0, 0.5, 0.4222], ["C", 0.1667, 0.8333, 0.4222], ["C", 0.0, 0.0, 0.4222], ["C", 0.1667, 0.3333, 0.4222], ["C", 0.3333, 0.6667, 0.4222], ["C", 0.3333, 0.1667, 0.4222], ["C", 0.5, 0.5, 0.4222], ["C", 0.6667, 0.8333, 0.4222], ["C", 0.5, 1.0, 0.4222], ["C", 0.6667, 0.3333, 0.4222], ["C", 0.8333, 0.6667, 0.4222], ["C", 0.8333, 0.1667, 0.4222], ["Si", 1.0, 0.5, 0.3806], ["Si", 0.1667, 0.8333, 0.3806], ["Si", 0.0, 0.0, 0.3806], ["Si", 0.1667, 0.3333, 0.3806], ["Si", 0.3333, 0.6667, 0.3806], ["Si", 0.3333, 0.1667, 0.3806], ["Si", 0.5, 0.5, 0.3806], ["Si", 0.6667, 0.8333, 0.3806], ["Si", 0.5, 1.0, 0.3806], ["Si", 0.6667, 0.3333, 0.3806], ["Si", 0.8333, 0.6667, 0.3806], ["Si", 0.8333, 0.1667, 0.3806], ["C", 0.1667, 0.6667, 0.3668], ["C", 0.3333, 0.0, 0.3668], ["C", 0.1667, 0.1667, 0.3668], ["C", 0.3333, 0.5, 0.3668], ["C", 0.5, 0.8333, 0.3668], ["C", 0.5, 0.3333, 0.3668], ["C", 0.6667, 0.6667, 0.3668], ["C", 0.8333, 0.0, 0.3668], ["C", 0.6667, 0.1667, 0.3668], ["C", 0.8333, 0.5, 0.3668], ["C", 0.0, 0.8333, 0.3668], ["C", 0.0, 0.3333, 0.3668], ["H", 0.1667, 0.6667, 0.3433], ["H", 0.3333, 0.0, 0.3433], ["H", 0.1667, 0.1667, 0.3433], ["H", 0.3333, 0.5, 0.3433], ["H", 0.5, 0.8333, 0.3433], ["H", 0.5, 0.3333, 0.3433], ["H", 0.6667, 0.6667, 0.3433], ["H", 0.8333, 0.0, 0.3433], ["H", 0.6667, 0.1667, 0.3433], ["H", 0.8333, 0.5, 0.3433], ["H", 0.0, 0.8333, 0.3433], ["H", 0.0, 0.3333, 0.3433], ["Si", 0.9991, 0.5009, 1.0], ["Si", 0.1665, 0.8334, 0.9999], ["Si", 0.0028, 0.0036, 0.0001], ["Si", 0.1695, 0.3369, 0.0006], ["Si", 0.3313, 0.666, 0.9989], ["Si", 0.3329, 0.1669, 0.0003], ["Si", 0.4977, 0.5011, 1.0], ["Si", 0.6682, 0.8325, 0.9996], ["Si", 0.4978, 0.9999, 0.9982], ["Si", 0.6665, 0.3457, 0.0007], ["Si", 0.8376, 0.6718, 0.9995], ["Si", 0.8354, 0.1688, 0.999], ["C", 0.1659, 0.6667, 0.0136], ["C", 0.3331, 0.0003, 0.0135], ["C", 0.1682, 0.1696, 0.0141], ["C", 0.3339, 0.5028, 0.0142], ["C", 0.5003, 0.8342, 0.0128], ["C", 0.497, 0.3349, 0.0143], ["C", 0.6678, 0.6662, 0.0134], ["C", 0.8335, 0.0021, 0.0131], ["C", 0.6672, 0.1716, 0.0117], ["C", 0.8361, 0.5054, 0.0142], ["C", 0.0017, 0.8363, 0.0139], ["C", 0.0003, 0.3344, 0.0134], ["Si", 0.1667, 0.6667, 0.0551], ["Si", 0.3334, 0.9998, 0.055], ["Si", 0.1671, 0.1672, 0.0554], ["Si", 0.3336, 0.5007, 0.0553], ["Si", 0.4999, 0.8335, 0.0546], ["Si", 0.4992, 0.3335, 0.0555], ["Si", 0.6668, 0.6665, 0.055], ["Si", 0.8331, 0.0005, 0.0549], ["Si", 0.6667, 0.1673, 0.0544], ["Si", 0.834, 0.5012, 0.0554], ["Si", 0.0002, 0.8337, 0.0552], ["Si", 0.9998, 0.3333, 0.0551], ["C", 0.1667, 0.5, 0.069], ["C", 0.3333, 0.8333, 0.069], ["C", 0.1667, 1.0, 0.069], ["C", 0.3333, 0.3333, 0.069], ["C", 0.5, 0.6667, 0.069], ["C", 0.5, 0.1667, 0.069], ["C", 0.6667, 0.5, 0.069], ["C", 0.8333, 0.8333, 0.069], ["C", 0.6667, 1.0, 0.069], ["C", 0.8333, 0.3333, 0.069], ["C", 0.0, 0.6667, 0.069], ["C", 0.0, 0.1667, 0.069], ["Si", 0.1667, 0.5, 0.1106], ["Si", 0.3333, 0.8333, 0.1106], ["Si", 0.1667, 1.0, 0.1106], ["Si", 0.3333, 0.3333, 0.1106], ["Si", 0.5, 0.6667, 0.1106], ["Si", 0.5, 0.1667, 0.1106], ["Si", 0.6667, 0.5, 0.1106], ["Si", 0.8333, 0.8333, 0.1106], ["Si", 0.6667, 1.0, 0.1106], ["Si", 0.8333, 0.3333, 0.1106], ["Si", 0.0, 0.6667, 0.1106], ["Si", 0.0, 0.1667, 0.1106], ["C", 0.1667, 0.6667, 0.1244], ["C", 0.3333, 0.0, 0.1244], ["C", 0.1667, 0.1667, 0.1244], ["C", 0.3333, 0.5, 0.1244], ["C", 0.5, 0.8333, 0.1244], ["C", 0.5, 0.3333, 0.1244], ["C", 0.6667, 0.6667, 0.1244], ["C", 0.8333, 0.0, 0.1244], ["C", 0.6667, 0.1667, 0.1244], ["C", 0.8333, 0.5, 0.1244], ["C", 0.0, 0.8333, 0.1244], ["C", 0.0, 0.3333, 0.1244], ["Si", 0.1667, 0.6667, 0.1659], ["Si", 0.3333, 0.0, 0.1659], ["Si", 0.1667, 0.1667, 0.1659], ["Si", 0.3333, 0.5, 0.1659], ["Si", 0.5, 0.8333, 0.1659], ["Si", 0.5, 0.3333, 0.1659], ["Si", 0.6667, 0.6667, 0.1659], ["Si", 0.8333, 0.0, 0.1659], ["Si", 0.6667, 0.1667, 0.1659], ["Si", 0.8333, 0.5, 0.1659], ["Si", 0.0, 0.8333, 0.1659], ["Si", 0.0, 0.3333, 0.1659], ["C", 1.0, 0.5, 0.1796], ["C", 0.1667, 0.8333, 0.1796], ["C", 0.0, 0.0, 0.1796], ["C", 0.1667, 0.3333, 0.1796], ["C", 0.3333, 0.6667, 0.1796], ["C", 0.3333, 0.1667, 0.1796], ["C", 0.5, 0.5, 0.1796], ["C", 0.6667, 0.8333, 0.1796], ["C", 0.5, 1.0, 0.1796], ["C", 0.6667, 0.3333, 0.1796], ["C", 0.8333, 0.6667, 0.1796], ["C", 0.8333, 0.1667, 0.1796], ["Si", 1.0, 0.5, 0.2212], ["Si", 0.1667, 0.8333, 0.2212], ["Si", 0.0, 0.0, 0.2212], ["Si", 0.1667, 0.3333, 0.2212], ["Si", 0.3333, 0.6667, 0.2212], ["Si", 0.3333, 0.1667, 0.2212], ["Si", 0.5, 0.5, 0.2212], ["Si", 0.6667, 0.8333, 0.2212], ["Si", 0.5, 1.0, 0.2212], ["Si", 0.6667, 0.3333, 0.2212], ["Si", 0.8333, 0.6667, 0.2212], ["Si", 0.8333, 0.1667, 0.2212], ["C", 0.1667, 0.6667, 0.235], ["C", 0.3333, 0.0, 0.235], ["C", 0.1667, 0.1667, 0.235], ["C", 0.3333, 0.5, 0.235], ["C", 0.5, 0.8333, 0.235], ["C", 0.5, 0.3333, 0.235], ["C", 0.6667, 0.6667, 0.235], ["C", 0.8333, 0.0, 0.235], ["C", 0.6667, 0.1667, 0.235], ["C", 0.8333, 0.5, 0.235], ["C", 0.0, 0.8333, 0.235], ["C", 0.0, 0.3333, 0.235], ["H", 0.1667, 0.6667, 0.2585], ["H", 0.3333, 0.0, 0.2585], ["H", 0.1667, 0.1667, 0.2585], ["H", 0.3333, 0.5, 0.2585], ["H", 0.5, 0.8333, 0.2585], ["H", 0.5, 0.3333, 0.2585], ["H", 0.6667, 0.6667, 0.2585], ["H", 0.8333, 0.0, 0.2585], ["H", 0.6667, 0.1667, 0.2585], ["H", 0.8333, 0.5, 0.2585], ["H", 0.0, 0.8333, 0.2585], ["H", 0.0, 0.3333, 0.2585], ["O", 0.6397, 0.7584, 0.6918], ["O", 0.3271, 0.6602, 0.9632], ["O", 0.9819, 0.8878, 0.6911], ["Y", 0.1692, 0.0478, 0.6657], ["O", 0.7592, 0.2271, 0.8988], ["O", 0.8357, 0.6748, 0.6384], ["O", 0.1385, 0.194, 0.6948], ["O", 0.3321, 0.1653, 0.964], ["O", 0.6752, 0.3381, 0.6395], ["O", 0.8757, 0.8024, 0.75], ["Y", 0.8116, 0.0767, 0.8169], ["Y", 0.8309, 0.976, 0.6702], ["O", 0.4961, 0.9954, 0.6399], ["N", 0.8421, 0.5283, 0.6933], ["Y", 0.087, 0.3658, 0.7903], ["O", 0.0742, 0.8839, 0.9084], ["Y", 0.7705, 0.204, 0.7406], ["Y", 0.5069, 0.1691, 0.6708], ["O", 0.3524, 0.1834, 0.6375], ["O", 0.6957, 0.8126, 0.9086], ["O", 0.1292, 0.7248, 0.7463], ["O", 0.6869, 0.1779, 0.6952], ["Y", 0.4854, 0.8825, 0.798], ["O", 0.4468, 0.3148, 0.7992], ["Y", 0.8559, 0.3483, 0.6671], ["Y", 0.0701, 0.8814, 0.8598], ["N", 0.991, 0.3489, 0.8388], ["O", 0.2979, 0.4155, 0.8443], ["O", 0.6324, 0.6208, 0.8319], ["Y", 0.6658, 0.6084, 0.9314], ["O", 0.9939, 0.4963, 0.9637], ["O", 0.6869, 0.1412, 0.7883], ["Y", 0.6703, 0.3403, 0.7996], ["O", 0.4778, 0.4826, 0.9009], ["O", 0.6665, 0.3723, 0.9652], ["Y", 0.4388, 0.5237, 0.8031], ["O", 0.2875, 0.4341, 0.7634], ["O", 0.0373, 0.1429, 0.7959], ["Y", 0.554, 0.082, 0.8737], ["O", 0.0632, 0.5165, 0.9], ["Y", 0.9358, 0.981, 0.923], ["O", 0.4768, 0.3735, 0.6956], ["Y", 0.2973, 0.408, 0.6722], ["O", 0.0834, 0.6847, 0.8484], ["Y", 0.0052, 0.6607, 0.9324], ["Y", 0.024, 0.3446, 0.933], ["Y", 0.2339, 0.585, 0.7386], ["O", 0.6934, 0.8734, 0.7895], ["O", 0.1681, 0.8598, 0.6369], ["Y", 0.0153, 0.7056, 0.6682], ["O", 0.4372, 0.1923, 0.9029], ["O", 0.2375, 0.1116, 0.8495], ["Y", 0.3048, 0.9938, 0.9316], ["O", 0.8477, 0.6765, 0.9631], ["O", 0.6555, 0.3409, 0.7507], ["Y", 0.2294, 0.0964, 0.7994], ["O", 0.0377, 0.8685, 0.8108], ["O", 0.3289, 0.6554, 0.6366], ["O", 0.8366, 0.1613, 0.6398], ["O", 0.4501, 0.8264, 0.7471], ["Y", 0.6603, 0.8003, 0.7398], ["Y", 0.8067, 0.7426, 0.7955], ["Y", 0.1067, 0.7128, 0.7996], ["O", 0.259, 0.1128, 0.7503], ["Y", 0.6641, 0.2045, 0.9426], ["O", 0.8605, 0.5645, 0.7931], ["O", 0.0057, 0.5249, 0.6384], ["O", 0.5911, 0.5852, 0.7639], ["Y", 0.3139, 0.9385, 0.7398], ["O", 0.2825, 0.6378, 0.8065], ["Y", 0.0916, 0.2084, 0.8593], ["Y", 0.3255, 0.3205, 0.9336], ["N", 0.5991, 0.9447, 0.8431], ["O", 0.9885, 0.0, 0.6364], ["Y", 0.4551, 0.3422, 0.8645], ["N", 0.0983, 0.2121, 0.9072], ["Y", 0.0269, 0.0296, 0.7315], ["O", 0.1762, 0.3438, 0.9646], ["O", 0.4934, 0.5031, 0.639], ["Y", 0.6695, 0.7972, 0.8623], ["Y", 0.8787, 0.5628, 0.7413], ["O", 0.4898, 0.4953, 0.9638], ["O", 0.3155, 0.939, 0.7913], ["Y", 0.8551, 0.4289, 0.8723], ["Y", 0.4648, 0.7961, 0.6676], ["O", 0.0106, 0.0101, 0.9649], ["O", 0.8149, 0.5691, 0.9024], ["N", 0.9835, 0.4062, 0.7512], ["O", 0.1566, 0.3254, 0.6369], ["O", 0.8237, 0.0305, 0.7244], ["O", 0.6592, 0.8444, 0.638], ["O", 0.1632, 0.8271, 0.9638], ["O", 0.306, 0.5947, 0.6954], ["Y", 0.4969, 0.8154, 0.9372], ["Y", 0.4529, 0.3563, 0.7442], ["O", 0.6343, 0.3031, 0.8491], ["O", 0.321, 0.9878, 0.6933], ["O", 0.4107, 0.9017, 0.9021], ["O", 0.6723, 0.8222, 0.9638], ["Y", 0.1889, 0.5542, 0.8565], ["Y", 0.6651, 0.5686, 0.6732], ["O", 0.902, 0.963, 0.8559], ["O", 0.8414, 0.1781, 0.9619], ["N", 0.4933, 0.9989, 0.9603]]}, "structure_after_r2scan": {"lattice_angstrom": [[9.228, 5.328, 0.0], [-9.228, 5.328, 0.0], [0.0, 0.0, 45.54]], "sites_fractional": [["Si", 0.0017, 0.5033, 0.6016], ["Si", 0.1677, 0.837, 0.6012], ["Si", 0.9983, 0.9988, 0.601], ["Si", 0.1629, 0.3311, 0.6021], ["Si", 0.3298, 0.6628, 0.6009], ["Si", 0.3368, 0.1693, 0.6019], ["Si", 0.4969, 0.4994, 0.6027], ["Si", 0.6636, 0.833, 0.6017], ["Si", 0.4983, 0.9959, 0.603], ["Si", 0.6682, 0.3329, 0.6028], ["Si", 0.8328, 0.6673, 0.602], ["Si", 0.8334, 0.1621, 0.603], ["C", 0.1664, 0.6687, 0.5878], ["C", 0.3356, 0.0021, 0.5883], ["C", 0.1673, 0.1659, 0.5884], ["C", 0.3311, 0.497, 0.5879], ["C", 0.4977, 0.8315, 0.5879], ["C", 0.5027, 0.3354, 0.5888], ["C", 0.665, 0.6661, 0.5889], ["C", 0.8319, 0.9981, 0.5878], ["C", 0.6663, 0.1647, 0.5895], ["C", 0.8326, 0.5, 0.5885], ["C", 0.9988, 0.8327, 0.5877], ["C", 0.9974, 0.3329, 0.5886], ["Si", 0.1665, 0.667, 0.5464], ["Si", 0.334, 0.0004, 0.5467], ["Si", 0.167, 0.1665, 0.5467], ["Si", 0.333, 0.4992, 0.5466], ["Si", 0.4996, 0.8332, 0.5466], ["Si", 0.5006, 0.3338, 0.5469], ["Si", 0.6662, 0.6664, 0.5469], ["Si", 0.8329, 0.9997, 0.5465], ["Si", 0.6666, 0.1662, 0.5472], ["Si", 0.8329, 0.4997, 0.5468], ["Si", 0.9995, 0.833, 0.5464], ["Si", 0.9992, 0.3331, 0.5469], ["C", 0.1667, 0.5, 0.5328], ["C", 0.3333, 0.8333, 0.5328], ["C", 0.1667, 1.0, 0.5328], ["C", 0.3333, 0.3333, 0.5328], ["C", 0.5, 0.6667, 0.5328], ["C", 0.5, 0.1667, 0.5328], ["C", 0.6667, 0.5, 0.5328], ["C", 0.8333, 0.8333, 0.5328], ["C", 0.6667, 1.0, 0.5328], ["C", 0.8333, 0.3333, 0.5328], ["C", 0.0, 0.6667, 0.5328], ["C", 0.0, 0.1667, 0.5328], ["Si", 0.1667, 0.5, 0.4912], ["Si", 0.3333, 0.8333, 0.4912], ["Si", 0.1667, 1.0, 0.4912], ["Si", 0.3333, 0.3333, 0.4912], ["Si", 0.5, 0.6667, 0.4912], ["Si", 0.5, 0.1667, 0.4912], ["Si", 0.6667, 0.5, 0.4912], ["Si", 0.8333, 0.8333, 0.4912], ["Si", 0.6667, 1.0, 0.4912], ["Si", 0.8333, 0.3333, 0.4912], ["Si", 0.0, 0.6667, 0.4912], ["Si", 0.0, 0.1667, 0.4912], ["C", 0.1667, 0.6667, 0.4773], ["C", 0.3333, 0.0, 0.4773], ["C", 0.1667, 0.1667, 0.4773], ["C", 0.3333, 0.5, 0.4773], ["C", 0.5, 0.8333, 0.4773], ["C", 0.5, 0.3333, 0.4773], ["C", 0.6667, 0.6667, 0.4773], ["C", 0.8333, 0.0, 0.4773], ["C", 0.6667, 0.1667, 0.4773], ["C", 0.8333, 0.5, 0.4773], ["C", 0.0, 0.8333, 0.4773], ["C", 0.0, 0.3333, 0.4773], ["Si", 0.1667, 0.6667, 0.4359], ["Si", 0.3333, 0.0, 0.4359], ["Si", 0.1667, 0.1667, 0.4359], ["Si", 0.3333, 0.5, 0.4359], ["Si", 0.5, 0.8333, 0.4359], ["Si", 0.5, 0.3333, 0.4359], ["Si", 0.6667, 0.6667, 0.4359], ["Si", 0.8333, 0.0, 0.4359], ["Si", 0.6667, 0.1667, 0.4359], ["Si", 0.8333, 0.5, 0.4359], ["Si", 0.0, 0.8333, 0.4359], ["Si", 0.0, 0.3333, 0.4359], ["C", 1.0, 0.5, 0.4222], ["C", 0.1667, 0.8333, 0.4222], ["C", 0.0, 0.0, 0.4222], ["C", 0.1667, 0.3333, 0.4222], ["C", 0.3333, 0.6667, 0.4222], ["C", 0.3333, 0.1667, 0.4222], ["C", 0.5, 0.5, 0.4222], ["C", 0.6667, 0.8333, 0.4222], ["C", 0.5, 1.0, 0.4222], ["C", 0.6667, 0.3333, 0.4222], ["C", 0.8333, 0.6667, 0.4222], ["C", 0.8333, 0.1667, 0.4222], ["Si", 1.0, 0.5, 0.3806], ["Si", 0.1667, 0.8333, 0.3806], ["Si", 0.0, 0.0, 0.3806], ["Si", 0.1667, 0.3333, 0.3806], ["Si", 0.3333, 0.6667, 0.3806], ["Si", 0.3333, 0.1667, 0.3806], ["Si", 0.5, 0.5, 0.3806], ["Si", 0.6667, 0.8333, 0.3806], ["Si", 0.5, 1.0, 0.3806], ["Si", 0.6667, 0.3333, 0.3806], ["Si", 0.8333, 0.6667, 0.3806], ["Si", 0.8333, 0.1667, 0.3806], ["C", 0.1667, 0.6667, 0.3668], ["C", 0.3333, 0.0, 0.3668], ["C", 0.1667, 0.1667, 0.3668], ["C", 0.3333, 0.5, 0.3668], ["C", 0.5, 0.8333, 0.3668], ["C", 0.5, 0.3333, 0.3668], ["C", 0.6667, 0.6667, 0.3668], ["C", 0.8333, 0.0, 0.3668], ["C", 0.6667, 0.1667, 0.3668], ["C", 0.8333, 0.5, 0.3668], ["C", 0.0, 0.8333, 0.3668], ["C", 0.0, 0.3333, 0.3668], ["H", 0.1667, 0.6667, 0.3433], ["H", 0.3333, 0.0, 0.3433], ["H", 0.1667, 0.1667, 0.3433], ["H", 0.3333, 0.5, 0.3433], ["H", 0.5, 0.8333, 0.3433], ["H", 0.5, 0.3333, 0.3433], ["H", 0.6667, 0.6667, 0.3433], ["H", 0.8333, 0.0, 0.3433], ["H", 0.6667, 0.1667, 0.3433], ["H", 0.8333, 0.5, 0.3433], ["H", 0.0, 0.8333, 0.3433], ["H", 0.0, 0.3333, 0.3433], ["Si", 0.9988, 0.4953, 0.9998], ["Si", 0.1644, 0.828, 0.9999], ["Si", 0.0048, 0.0035, 0.0012], ["Si", 0.1669, 0.3337, 0.001], ["Si", 0.3309, 0.6632, 0.9993], ["Si", 0.3333, 0.1625, 0.0002], ["Si", 0.4954, 0.4983, 0.9998], ["Si", 0.6736, 0.8355, 0.9996], ["Si", 0.4974, 0.996, 0.9978], ["Si", 0.6663, 0.3433, 0.0002], ["Si", 0.838, 0.6707, 0.9984], ["Si", 0.8318, 0.1659, 0.9995], ["C", 0.165, 0.663, 0.0136], ["C", 0.332, 0.9958, 0.0132], ["C", 0.1706, 0.169, 0.0143], ["C", 0.3323, 0.4999, 0.0142], ["C", 0.5019, 0.8321, 0.0126], ["C", 0.4973, 0.3329, 0.0139], ["C", 0.6677, 0.6649, 0.0125], ["C", 0.8356, 0.0024, 0.0139], ["C", 0.6648, 0.1694, 0.0118], ["C", 0.8362, 0.5037, 0.0133], ["C", 0.001, 0.8338, 0.0137], ["C", 0.9984, 0.3304, 0.0138], ["Si", 0.1663, 0.6658, 0.0551], ["Si", 0.3331, 0.999, 0.0549], ["Si", 0.1677, 0.1673, 0.0555], ["Si", 0.3333, 0.5001, 0.0554], ["Si", 0.5002, 0.8331, 0.0545], ["Si", 0.4991, 0.3331, 0.0553], ["Si", 0.6669, 0.6661, 0.0547], ["Si", 0.8336, 0.0006, 0.0552], ["Si", 0.6659, 0.167, 0.0544], ["Si", 0.834, 0.5011, 0.055], ["Si", 0.9999, 0.8328, 0.0552], ["Si", 0.9995, 0.3326, 0.0553], ["C", 0.1667, 0.5, 0.069], ["C", 0.3333, 0.8333, 0.069], ["C", 0.1667, 1.0, 0.069], ["C", 0.3333, 0.3333, 0.069], ["C", 0.5, 0.6667, 0.069], ["C", 0.5, 0.1667, 0.069], ["C", 0.6667, 0.5, 0.069], ["C", 0.8333, 0.8333, 0.069], ["C", 0.6667, 1.0, 0.069], ["C", 0.8333, 0.3333, 0.069], ["C", 0.0, 0.6667, 0.069], ["C", 0.0, 0.1667, 0.069], ["Si", 0.1667, 0.5, 0.1106], ["Si", 0.3333, 0.8333, 0.1106], ["Si", 0.1667, 1.0, 0.1106], ["Si", 0.3333, 0.3333, 0.1106], ["Si", 0.5, 0.6667, 0.1106], ["Si", 0.5, 0.1667, 0.1106], ["Si", 0.6667, 0.5, 0.1106], ["Si", 0.8333, 0.8333, 0.1106], ["Si", 0.6667, 1.0, 0.1106], ["Si", 0.8333, 0.3333, 0.1106], ["Si", 0.0, 0.6667, 0.1106], ["Si", 0.0, 0.1667, 0.1106], ["C", 0.1667, 0.6667, 0.1244], ["C", 0.3333, 0.0, 0.1244], ["C", 0.1667, 0.1667, 0.1244], ["C", 0.3333, 0.5, 0.1244], ["C", 0.5, 0.8333, 0.1244], ["C", 0.5, 0.3333, 0.1244], ["C", 0.6667, 0.6667, 0.1244], ["C", 0.8333, 0.0, 0.1244], ["C", 0.6667, 0.1667, 0.1244], ["C", 0.8333, 0.5, 0.1244], ["C", 0.0, 0.8333, 0.1244], ["C", 0.0, 0.3333, 0.1244], ["Si", 0.1667, 0.6667, 0.1659], ["Si", 0.3333, 0.0, 0.1659], ["Si", 0.1667, 0.1667, 0.1659], ["Si", 0.3333, 0.5, 0.1659], ["Si", 0.5, 0.8333, 0.1659], ["Si", 0.5, 0.3333, 0.1659], ["Si", 0.6667, 0.6667, 0.1659], ["Si", 0.8333, 0.0, 0.1659], ["Si", 0.6667, 0.1667, 0.1659], ["Si", 0.8333, 0.5, 0.1659], ["Si", 0.0, 0.8333, 0.1659], ["Si", 0.0, 0.3333, 0.1659], ["C", 1.0, 0.5, 0.1796], ["C", 0.1667, 0.8333, 0.1796], ["C", 0.0, 0.0, 0.1796], ["C", 0.1667, 0.3333, 0.1796], ["C", 0.3333, 0.6667, 0.1796], ["C", 0.3333, 0.1667, 0.1796], ["C", 0.5, 0.5, 0.1796], ["C", 0.6667, 0.8333, 0.1796], ["C", 0.5, 1.0, 0.1796], ["C", 0.6667, 0.3333, 0.1796], ["C", 0.8333, 0.6667, 0.1796], ["C", 0.8333, 0.1667, 0.1796], ["Si", 1.0, 0.5, 0.2212], ["Si", 0.1667, 0.8333, 0.2212], ["Si", 0.0, 0.0, 0.2212], ["Si", 0.1667, 0.3333, 0.2212], ["Si", 0.3333, 0.6667, 0.2212], ["Si", 0.3333, 0.1667, 0.2212], ["Si", 0.5, 0.5, 0.2212], ["Si", 0.6667, 0.8333, 0.2212], ["Si", 0.5, 1.0, 0.2212], ["Si", 0.6667, 0.3333, 0.2212], ["Si", 0.8333, 0.6667, 0.2212], ["Si", 0.8333, 0.1667, 0.2212], ["C", 0.1667, 0.6667, 0.235], ["C", 0.3333, 0.0, 0.235], ["C", 0.1667, 0.1667, 0.235], ["C", 0.3333, 0.5, 0.235], ["C", 0.5, 0.8333, 0.235], ["C", 0.5, 0.3333, 0.235], ["C", 0.6667, 0.6667, 0.235], ["C", 0.8333, 0.0, 0.235], ["C", 0.6667, 0.1667, 0.235], ["C", 0.8333, 0.5, 0.235], ["C", 0.0, 0.8333, 0.235], ["C", 0.0, 0.3333, 0.235], ["H", 0.1667, 0.6667, 0.2585], ["H", 0.3333, 0.0, 0.2585], ["H", 0.1667, 0.1667, 0.2585], ["H", 0.3333, 0.5, 0.2585], ["H", 0.5, 0.8333, 0.2585], ["H", 0.5, 0.3333, 0.2585], ["H", 0.6667, 0.6667, 0.2585], ["H", 0.8333, 0.0, 0.2585], ["H", 0.6667, 0.1667, 0.2585], ["H", 0.8333, 0.5, 0.2585], ["H", 0.0, 0.8333, 0.2585], ["H", 0.0, 0.3333, 0.2585], ["O", 0.6374, 0.733, 0.691], ["O", 0.327, 0.6566, 0.9636], ["O", 0.9816, 0.8708, 0.6913], ["Y", 0.1708, 0.0298, 0.6666], ["O", 0.7622, 0.1937, 0.8992], ["O", 0.8342, 0.6676, 0.6385], ["O", 0.1456, 0.177, 0.6968], ["O", 0.3354, 0.1547, 0.9636], ["O", 0.6741, 0.3312, 0.64], ["O", 0.8705, 0.7695, 0.7498], ["Y", 0.8061, 0.0383, 0.816], ["Y", 0.8286, 0.9569, 0.6699], ["O", 0.4942, 0.9856, 0.6395], ["N", 0.8442, 0.5091, 0.6931], ["Y", 0.0806, 0.3264, 0.7895], ["O", 0.0642, 0.8491, 0.908], ["Y", 0.7643, 0.1719, 0.7395], ["Y", 0.5101, 0.1528, 0.6707], ["O", 0.3489, 0.1766, 0.6385], ["O", 0.6867, 0.7622, 0.9093], ["O", 0.1246, 0.6906, 0.7467], ["O", 0.6916, 0.1546, 0.6937], ["Y", 0.4811, 0.8474, 0.7979], ["O", 0.4393, 0.2772, 0.7991], ["Y", 0.861, 0.334, 0.6662], ["Y", 0.0615, 0.8437, 0.8599], ["N", 0.9841, 0.306, 0.8381], ["O", 0.29, 0.3749, 0.8443], ["O", 0.6267, 0.5884, 0.8318], ["Y", 0.656, 0.5532, 0.9315], ["O", 0.9913, 0.4794, 0.9636], ["O", 0.6789, 0.1032, 0.7873], ["Y", 0.6623, 0.3023, 0.7986], ["O", 0.4642, 0.4357, 0.9011], ["O", 0.6652, 0.3706, 0.9642], ["Y", 0.4329, 0.4851, 0.8033], ["O", 0.283, 0.3997, 0.7633], ["O", 0.0282, 0.1024, 0.7916], ["Y", 0.5564, 0.0473, 0.8743], ["O", 0.0616, 0.4822, 0.8991], ["Y", 0.9146, 0.928, 0.9285], ["O", 0.4783, 0.3485, 0.6953], ["Y", 0.2995, 0.387, 0.6717], ["O", 0.0733, 0.6443, 0.8481], ["Y", 0.0077, 0.6353, 0.932], ["Y", 0.0023, 0.3057, 0.9324], ["Y", 0.2311, 0.5527, 0.7385], ["O", 0.6876, 0.8378, 0.7885], ["O", 0.166, 0.8496, 0.637], ["Y", 0.0126, 0.6899, 0.6673], ["O", 0.4582, 0.1615, 0.9031], ["O", 0.2302, 0.0734, 0.8504], ["Y", 0.3031, 0.9711, 0.9318], ["O", 0.8495, 0.6785, 0.9612], ["O", 0.6461, 0.3038, 0.7499], ["Y", 0.2214, 0.0582, 0.7994], ["O", 0.0324, 0.8317, 0.8106], ["O", 0.3232, 0.6535, 0.6365], ["O", 0.8353, 0.1506, 0.6392], ["O", 0.4438, 0.7896, 0.7476], ["Y", 0.6563, 0.767, 0.739], ["Y", 0.8, 0.7073, 0.7952], ["Y", 0.0998, 0.6757, 0.7995], ["O", 0.2545, 0.0766, 0.7506], ["Y", 0.6505, 0.1963, 0.9403], ["O", 0.8529, 0.5283, 0.7928], ["O", 0.0018, 0.5146, 0.6378], ["O", 0.5856, 0.5497, 0.7638], ["Y", 0.3104, 0.9043, 0.7399], ["O", 0.2748, 0.5993, 0.8067], ["Y", 0.08, 0.1676, 0.8612], ["Y", 0.3045, 0.2992, 0.9355], ["N", 0.5954, 0.9078, 0.8427], ["O", 0.9934, 0.9959, 0.6371], ["Y", 0.4465, 0.2975, 0.8652], ["N", 0.0855, 0.1742, 0.9084], ["Y", 0.0225, 0.0037, 0.7324], ["O", 0.1664, 0.3362, 0.9647], ["O", 0.4918, 0.4967, 0.6391], ["Y", 0.6638, 0.7608, 0.8629], ["Y", 0.8744, 0.5311, 0.7407], ["O", 0.4815, 0.4886, 0.9636], ["O", 0.3095, 0.9028, 0.7917], ["Y", 0.8528, 0.3921, 0.8712], ["Y", 0.4632, 0.7813, 0.6674], ["O", 0.0207, 0.0149, 0.9661], ["O", 0.808, 0.517, 0.9039], ["N", 0.9779, 0.3725, 0.751], ["O", 0.1532, 0.3237, 0.6375], ["O", 0.8173, 0.9993, 0.7241], ["O", 0.6568, 0.8372, 0.6379], ["O", 0.1568, 0.8126, 0.9638], ["O", 0.306, 0.5713, 0.6955], ["Y", 0.5024, 0.7995, 0.9383], ["Y", 0.4437, 0.3207, 0.7435], ["O", 0.6303, 0.2654, 0.8484], ["O", 0.3264, 0.9644, 0.6937], ["O", 0.4064, 0.8698, 0.9025], ["O", 0.693, 0.8427, 0.9638], ["Y", 0.1826, 0.5138, 0.8559], ["Y", 0.6638, 0.5436, 0.6722], ["O", 0.8929, 0.9241, 0.8534], ["O", 0.8264, 0.1692, 0.9628], ["N", 0.4928, 0.9895, 0.9598]]}, "definitions": "The barrier for holes is the channel's valence edge less the insulator's, and that for electrons is the insulator's conduction edge less the channel's. By our own rule, the glass's valence edge passes over one filled level for every 20 anions, which in oxides usually puts it 0.2 to 0.7 eV under the highest, and with nitrogen can put it further. Its conduction edge passes over up to as many empty levels that are spread over fewer than ten atoms.", "run_times": ["r²SCAN and HSE06 on the channel's crystal (8 atoms): 8 s on 16 vCPUs (Intel Xeon).", "melt, quench and vibrations of the glass with PET-MAD, 6 runs (102 atoms): 1,821 to 2,378 s each on 4 vCPUs (AMD EPYC).", "r²SCAN relaxation of the glass in the DFT code, 6 runs (102 atoms): 200 to 579 s each on 16 vCPUs (AMD EPYC, Intel Xeon).", "levels of the glass in the DFT code, once with HSE06 and twice with dielectric-dependent PBE0, 6 runs (102 atoms): 327 to 630 s each on 16 vCPUs (AMD EPYC, Intel Xeon).", "melt and quench of the insulator on the channel with PET-MAD, 10 runs (272 atoms): 555 to 1,531 s each on 16 vCPUs (AMD EPYC, Intel Xeon).", "r²SCAN relaxation of the stack in the DFT code, 10 runs (368 atoms): 275 to 807 s each on 16 vCPUs (AMD EPYC, Intel Xeon)."]}